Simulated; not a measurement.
{"formula": "K2Cd(CN)4", "space_group": "Fd-3m", "property": "the elastic constants, and the bulk, shear and Young's moduli", "method": {"name": "small strains, starting from the crystal as relaxed in RPBE", "program": "our DFT code", "run_in": "RPBE", "as_run": ["Our DFT code strained the relaxed crystal, in RPBE."], "in_general": "The cell is strained slightly along each independent direction, its atoms are relaxed, and the elastic constants are read from the stresses, in the ground state's own method and magnetic order. The moduli are Hill's means for a dense polycrystal at 0 K. They say how a perfect crystal gives at first, and nothing of when it yields or breaks. Our DFT code, VASP or ABINIT gives the forces and stresses, and our own scripts fit the constants to them. Outside our DFT code they also relax the atoms, and they correct VASP's stress for its cutoff."}, "notes": ["Our DFT code strained the relaxed crystal, in RPBE."], "values": {"bulk_modulus_in_GPa": 12, "shear_modulus_in_GPa": 4, "Young's_modulus_in_GPa": 10}, "structure": {"origin_choice": 2, "cell": {"a": 13.376}, "sites": [["K", "16c", 0, 0, 0], ["Cd", "8b", 0.375, 0.375, 0.375], ["C", "32e", 0.2777, 0.2777, 0.2777], ["N", "32e", 0.227, 0.227, 0.227]], "relaxed_in": "RPBE", "starting_structure": "a calculated one from the Materials Project"}, "notes_on_the_results": {"notes": ["Elastic constants in GPa (atoms relaxed under strains of about 1%): C₁₁ = 17.7, C₁₂ = 9.9, C₄₄ = 3.3.", "A polycrystal, by Hill's mean: bulk modulus 12.5 GPa, shear modulus 3.5 GPa, Young's modulus 9.6 GPa, Poisson's ratio 0.37."]}, "run_times": {"this_calculation": ["Our DFT code, RPBE relaxation in a fixed cell for the elastic constants, 2 runs (22 atoms, 3×3×3 k-mesh, 4 steps): 10 to 14 s each on 16 vCPUs (AMD EPYC).", "Our DFT code, RPBE relaxation in a fixed cell for the elastic constants (22 atoms, 3×3×3 k-mesh, 3 steps): 7 s on 4 vCPUs (AMD EPYC).", "Together these used 6.9 vCPU-minutes."]}}